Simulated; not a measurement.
{"formula": "Bi2Te2S", "space_group": "R-3m", "property": "vacancy", "of": {"defect": "Bi vacancy", "ends_as": "Te on Bi's site beside a vacancy of Te", "charge": 0}, "method": {"name": "r²SCAN+rVV10 supercell, relaxed in a fixed cell", "program": "dft", "known_error": "In 25 pure metals the vacancy's energy was 0.3 eV from the measured one on average and up to 1.1 eV off, and five vacancies other than O's in compounds with a gap were 0.2 to 1.1 eV too low; no alloy or metallic compound was checked, and of magnetic compounds only two oxides, whose O vacancies were 0.3 and 0.9 eV too high."}, "notes": ["It is in a supercell of 60 atoms that repeats every 12.8 Å.", "In the compound the chemical potential of Bi is at most its element's, and wherever it is lower, the vacancy costs less by as much.", "This functional tends to spread electrons that may really be localised, with a distortion and a deep level, and no starting structure was made to localise a single one.", "Only the neutral defect was calculated, though in a crystal with a gap a charged one may cost less.", "The values leave out spin–orbit coupling.", "The remaining notes are on the crystal's structure and ground state.", "The ground state's two gaps alone don't show whether spin–orbit coupling has inverted the bands.", "Without spin–orbit coupling, the gap in r²SCAN+rVV10 of a compound of Pb, Bi or Po can be far wider than the real one, as it is in PbTe and Bi₂Te₃.", "With spin–orbit coupling a gap in r²SCAN+rVV10 is usually too narrow, unless the bands are inverted, so it needn't be nearer the real one than the gap without."], "caution": "Some of these results are doubtful; see the notes after them.", "values": {"formation_energy_with_its_atom_put_in_its_element_eV": 2.33, "the_same_with_no_atom_moved_eV": 3.05, "element_as": "rhombohedral Bi (space group R-3m)", "change_of_net_moment_muB": null}, "structure": {"cell": {"a": 4.256, "c": 30.538}, "sites": [["Bi", "6c", 0, 0, 0.3901], ["Te", "6c", 0, 0, 0.2185], ["S", "3a", 0, 0, 0]], "relaxed_in": "r²SCAN+rVV10", "starting_structure": "a measured one from the Crystallography Open Database"}, "ground_state": {"method": "r²SCAN+rVV10", "program": "dft", "energy_above_hull_meV_per_atom": 0, "magnetic_order": "none"}, "notes_on_the_results": {"notes": ["In the unrelaxed cell, electrons or holes crowd the bands, for which our own rough estimate has taken 0.58 eV off. Without such corrections, relaxing gains 1.13 eV.", "Relaxing moves the nearest atoms: 3 S by 0.07 to 0.17 Å outwards; 3 Te by 0.09 to 2.60 Å inwards. One Te atom moves into the empty site and leaves its own, so the defect is an antisite beside a vacancy of Te. The distances that shorten by 0.4 Å or more, to under 3.6 Å, are 2 Te–Te from 4.26 to 2.82 Å, 2 S–Te from 4.28 to 3.24 Å and 1 S–Te from 6.04 to 3.57 Å.", "It has no moment in this cell, where both spins share an odd number of electrons equally, though a lone vacancy would have at least one unpaired. The crystal's gap in r²SCAN+rVV10 is 0.60 eV, and the vacancy leaves 1.0 electrons in the conduction band or near it. Electrons or holes crowd the band of so small a cell, and an estimate of that, 0.24 eV, has been taken off the energy. Even so, the vacancy's energy can lie 0.5 eV from a lone one's.", "A learned potential (PET-OMat) gave DFT its first guess. It also pushed the atoms around this vacancy to look for other minima, and the lowest that it reached in that way led DFT to the form that counts. Such a search can miss a still lower one. Three further starting structures for DFT had a new bond between two of the vacancy's anions. Those gave no clearly lower form. Also relaxed: the same site from its first guess, 0.36 eV higher (its largest move is Te's 0.24 Å); the same site from a starting structure with bonded anions, 1.51 eV higher (its largest move is S's 1.21 Å and its shortest new contact is S–S at 2.09 Å).", "The remaining notes are on the crystal's structure and ground state.", "Learned potentials relaxed some other structures of this formula and put them higher, and DFT didn't calculate them, so one may still be lower."]}, "run_times": {"this_property": ["The learned potential PET-OMat, relaxations of a supercell with a vacancy (59 atoms, 1 defect position): 26 s on 16 vCPUs (AMD EPYC).", "r²SCAN+rVV10 relaxation in a fixed cell, 8 runs (8 k-points): from 89 s (59 atoms, 5 steps) to 4.7 min (59 atoms, 18 steps) on 16 vCPUs, summing to 26 min.", "r²SCAN+rVV10 single point, 12 runs (59 atoms): from 49 s (8 k-points) to 3.6 min (8 k-points, spin-polarised) on 16 vCPUs (AMD EPYC), summing to 24 min.", "r²SCAN+rVV10 single point, 2 runs (5 atoms): 10 s (96 k-points) and 21 s (324 k-points) on 4 vCPUs (AMD EPYC).", "Together these used 13 vCPU-hours.", "Its runs, timed or not, include those on the perfect crystal, but not any shared ones behind its element's energy."]}}